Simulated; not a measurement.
{"formula": "Ba2LaF8", "space_group": "I4/mmm", "property": "plasma frequency and Fermi velocity", "method": {"name": "r²SCAN", "program": "The DFT code and BoltzTraP2 26.3.1", "known_error": "In our tests on 28 metals, its plasma frequencies missed the measured ones by 13% in the median and were mostly too high, most of all in the magnets Fe and FeSn, at 1.7 and 2.6 times the measured."}, "notes": ["BoltzTraP2 interpolated the bands from 913 irreducible k-points. The sums over the Fermi surface are at 300 K, without spin–orbit coupling, averaged over magnetic domains. The plasma frequency is Drude's, unscreened. All electrons are taken to have one mean free path λ, which isn't calculated. Correlations that make electrons heavier are left out.", "These are the figures of the magnetic order that is given, and can change much with that order.", "The remaining notes are on the crystal's structure and ground state.", "r²SCAN can give a metal moments that are too large, or that the real one lacks, and can choose the wrong order."], "caution": "The crystal's structure or ground state is in some doubt; see the notes after the results.", "structure": {"cell": {"a": 4.148, "c": 19.766}, "sites": [["Ba", "4e", 0, 0, 0.3337], ["La", "2a", 0, 0, 0], ["F", "4d", 0, 0.5, 0.25], ["F", "4e", 0, 0, 0.1555], ["F", "8g", 0, 0.5, 0.0654]], "relaxed_in": "r²SCAN", "starting_structure": "a calculated one from the Alexandria database"}, "values": {"plasma_frequency_eV": 0.46, "rms_fermi_velocity_1e5_m_per_s": 0.49, "resistivity_times_mean_free_path_1e-16_ohm_m2": 126, "lowest_plasma_frequency_eV": 0.26, "highest_plasma_frequency_eV": 0.53, "resistivity_times_mean_free_path_along_best_axis_1e-16_ohm_m2": 94.1, "resistivity_times_mean_free_path_along_worst_axis_1e-16_ohm_m2": 397, "spin_polarisation_of_current_percent": -100}, "ground_state": {"method": "r²SCAN", "program": "dft", "energy_above_hull_meV_per_atom": 54, "magnetic_order": "ferromagnetic"}, "notes_on_the_results": {"notes": ["The plasma frequency is 0.53 eV in the ab plane and 0.26 along c, with a root mean square of 0.46.", "The resistivity times λ is 94.1 × 10⁻¹⁶ Ω m² in the ab plane and 397 along c, with a harmonic mean of 126.", "The mean plasma frequency is 0.00 eV for the majority spin and 0.46 eV for the minority spin, which add in squares. In these sums the two spins have 0.00 and 0.51 states per eV and atom. With one relaxation time, the current's spin polarisation is 100%, in favour of the minority spin.", "The remaining notes are on the crystal's structure and ground state.", "A distortion to a lower symmetry strains the crystal by up to 2.1% and shifts atoms by up to 0.09 Å, which is averaged out in the structure that is given.", "The ground state's Fermi level lies about 0.2 eV below a gap of about 6.1 eV, with 1 hole between them for every 11 atoms. The crystal's carriers and moments are those of holes in its anions' p bands. A functional without exact exchange spreads such holes too far, and so can a hybrid on the same symmetric structure. A real crystal would probably trap them, on single anions or in bonds between two, and not be a magnetic metal."]}, "run_times": {"this_property": ["r²SCAN single point with band energies, 6 runs (11 atoms, 576 k-points, spin-polarised): from 25 s (bands at 350 k-points) to 30 s (bands at 320 k-points) on 16 vCPUs (AMD EPYC), summing to 2.7 min.", "BoltzTraP2, band interpolation and Boltzmann transport, 3 runs (11 atoms, 4 bands): from 2 s (138 irreducible k-points) to 6 s (913 irreducible k-points) on 4 vCPUs (AMD EPYC), summing to 11 s.", "Together these used 44 vCPU-minutes."]}}